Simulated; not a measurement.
{"formula": "HfNiCuAl", "space_group": "F-43m", "property": "Bader charges", "method": {"name": "r²SCAN, with Bader's analysis of the density", "program": "our DFT code", "known_error": "In our tests on over 100 crystals, our DFT code's and VASP's mean charges of an element differed by 0.01 e in the median, and by about 0.3 e at most, in perchlorates, where our DFT code's match a calculation with all the electrons."}, "notes": ["A Bader charge is not an oxidation state: in a salt it's usually smaller, and in an alloy it also counts how the atoms share the space.", "Our own script averages the atoms' charges, and gives any maximum of the density on a bond between two like atoms of a non-metal or metalloid to those atoms.", "Electrons between the atoms, as in an electride, count as an atom's unless the density has a maximum there.", "The values leave out spin–orbit coupling."], "structure": {"cell": {"a": 6.097}, "sites": [["Hf", "4a", 0, 0, 0], ["Ni", "4c", 0.25, 0.25, 0.25], ["Cu", "4d", 0.75, 0.75, 0.75], ["Al", "4b", 0.5, 0.5, 0.5]], "relaxed_in": "r²SCAN", "starting_structure": "a calculated one from the Alexandria database"}, "values": {"mean_charges_e": {"Hf": 1.51, "Ni": -1.52, "Cu": -1.1, "Al": 1.12}, "mean_basin_volumes_Å3": {"Hf": 13.2, "Ni": 17.6, "Cu": 16.1, "Al": 9.7}}, "ground_state": {"method": "r²SCAN", "program": "our DFT code", "energy_above_hull_meV_per_atom": 12, "magnetic_order": "none"}, "run_times": {"this_property": ["Our DFT code, r²SCAN single point with Bader charges (4 atoms, 16×16×16 k-mesh): 18 s on 4 vCPUs (AMD EPYC)."]}}